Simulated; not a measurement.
{"series": "added O (1/2 for each (1×1) cell), on bare fcc (110) faces of the class: metal", "what_changes": "the material, and with it the slab's cell and thickness", "about": "These values are gathered from the members' own records, and the series may have further members that aren't given here. A pair of members is compared in the methods that have both. The methods disagree on it if two put it in opposite orders, each by more than any stated margin, and it's otherwise too close to tell if one is within that margin. Signs are counted likewise. A percentage is null where the mean size is within the margin. Agreement between methods doesn't show that they're right.", "quantities": [{"quantity": "the mean energy of 1/2 O₂(g) → O(surface), in eV", "methods_and_checks": ["r²SCAN+rVV10, on the lowest structures that a search on learned potentials and DFT's relaxations found. A mean or a change counts from the starting surface. RPBE and rev-vdW-DF2 are single points on the r²SCAN+rVV10 structures and lattice, and of those only rev-vdW-DF2 has dispersion. The cell keeps the untreated lattice, so a modified layer can be strained. Energies have no zero-point, thermal or spin–orbit terms, and none is a barrier. Against measurements, r²SCAN+rVV10 overbound atoms on metals by a mean 12% of their bonds (28% for halogens), where RPBE erred by 5%, and its shifts of levels were off by 38%. Both missed our marks."], "members": [{"member": "bare Al(110), at 4.4 per nm²", "note": "Back bonds broken in the cell: 13. Added atoms that lie beneath a neighbour: 1. Atoms other than H, N, O, S and halogens that lie over 1.2 Å from the starting places that they best match: 3 Al (up to 4.0 Å; 1 lifted by over 1.5 Å, and at most 1.6). New bonds among the surface's own atoms: 2 Al–Al.", "r²SCAN+rVV10": -4.56, "RPBE": -3.94, "rev-vdW-DF2": -4.46}, {"member": "bare Cu(110), at 5.6 per nm²", "note": "Back bonds broken in the cell: 12. Added atoms that lie beneath a neighbour: 0. Atoms other than H, N, O, S and halogens that lie over 1.2 Å from the starting places that they best match: 2 Cu (up to 4.2 Å). New bonds among the surface's own atoms: 8 Cu–Cu.", "r²SCAN+rVV10": -2.2, "RPBE": -1.51, "rev-vdW-DF2": -1.96}], "agreement": {"margin": 0.03, "all methods": {"on_each_member's_sign": {"agree": 2, "disagree": 0}, "on_each_pair's_order": {"agree": 1, "disagree": 0}}, "RPBE against r²SCAN+rVV10": {"on_each_member's_sign": {"agree": 2, "disagree": 0}, "on_each_pair's_order": {"agree": 1, "disagree": 0}, "mean_difference": 0.655, "mean_absolute_difference_as_percent_of_the_mean_size": 19.4, "mean_absolute_difference_in_changes_between_members_as_percent_of_their_mean_size": 3.0}, "rev-vdW-DF2 against r²SCAN+rVV10": {"on_each_member's_sign": {"agree": 2, "disagree": 0}, "on_each_pair's_order": {"agree": 1, "disagree": 0}, "mean_difference": 0.17, "mean_absolute_difference_as_percent_of_the_mean_size": 5.0, "mean_absolute_difference_in_changes_between_members_as_percent_of_their_mean_size": 5.9}}}, {"quantity": "the change of the work function, in eV", "methods_and_checks": ["r²SCAN+rVV10, on the lowest structures that a search on learned potentials and DFT's relaxations found. A mean or a change counts from the starting surface. RPBE and rev-vdW-DF2 are single points on the r²SCAN+rVV10 structures and lattice, and of those only rev-vdW-DF2 has dispersion. The cell keeps the untreated lattice, so a modified layer can be strained. Energies have no zero-point, thermal or spin–orbit terms, and none is a barrier. Against measurements, r²SCAN+rVV10 overbound atoms on metals by a mean 12% of their bonds (28% for halogens), where RPBE erred by 5%, and its shifts of levels were off by 38%. Both missed our marks. A rebuilt layer's shift of levels depends on the structure that its search ended in, which all the methods share. In 76 such layers a second search moved it by a mean 22% (0.24 eV) in r²SCAN+rVV10, and by up to 2 eV, with a change of sign. It moved 78 plain overlayers' shifts by a mean 4%, and seven of those by 0.05 to 0.5 eV."], "members": [{"member": "bare Al(110), at 4.4 per nm²", "r²SCAN+rVV10": 0.0, "RPBE": 0.0, "rev-vdW-DF2": 0.02}, {"member": "bare Cu(110), at 5.6 per nm²", "r²SCAN+rVV10": 0.2, "RPBE": 0.17, "rev-vdW-DF2": 0.21}], "agreement": {"margin": 0.03, "all methods": {"on_each_member's_sign": {"agree": 1, "disagree": 0, "too_close_to_tell": 1}, "on_each_pair's_order": {"agree": 1, "disagree": 0}}, "RPBE against r²SCAN+rVV10": {"on_each_member's_sign": {"agree": 1, "disagree": 0, "too_close_to_tell": 1}, "on_each_pair's_order": {"agree": 1, "disagree": 0}, "mean_difference": -0.015, "mean_absolute_difference_as_percent_of_the_mean_size": 15.0, "mean_absolute_difference_in_changes_between_members_as_percent_of_their_mean_size": 15.0}, "rev-vdW-DF2 against r²SCAN+rVV10": {"on_each_member's_sign": {"agree": 1, "disagree": 0, "too_close_to_tell": 1}, "on_each_pair's_order": {"agree": 1, "disagree": 0}, "mean_difference": 0.015, "mean_absolute_difference_as_percent_of_the_mean_size": 15.0, "mean_absolute_difference_in_changes_between_members_as_percent_of_their_mean_size": 5.0}}}]}